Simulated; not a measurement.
{"formula": "C16H18ClN3O2", "space_group": "P-1", "property": "orbital make-up of the electronic states", "method": {"name": "r²SCAN+rVV10, with Löwdin's projections of the states", "program": "our DFT code", "known_error": "In our tests on 61 crystals, our DFT code and VASP agreed within 0.05 eV on a centre and 1 point on a share nine times in ten, but another choice of orbitals often changes a share by 10 to 60% of itself, and typically moves a centre by 0.1 eV, or by 0.3 for an early metal's d and 0.7 for a metal's p."}, "notes": ["Our DFT code projects the states on free atoms' orbitals, made orthogonal by Löwdin's method, and our own script averages over energy, so counts and shares are approximate.", "A shell's centre is the mean energy of the middle 80% of its filled states, over all its element's atoms, and its marks are the means around their 10% and 90% points. Its count includes its share of the bonds, so a formally empty shell has one too.", "What a shell has below the lowest energy that is counted, as in the 2s bands of N, O and F, is left out, so its count can be short.", "Energies are from the valence-band top, and states are counted down to −12 eV. A shell may have gaps between its marks, so its centre is a mean and needn't be a level. Weight in a distant band can pull a mark far out, and the centre too.", "The shares of the highest filled and the lowest empty state are means over any states that are degenerate with them. Those within 0.3 eV can differ, since a flatter band nearby can outweigh that state.", "The rest of the states lies in shells that aren't named, such as most elements' outer s, or in no orbital, as between the atoms.", "The remaining notes are on the crystal's structure and ground state.", "In a crystal of molecules, the gap in r²SCAN+rVV10 was typically 35 to 45% narrower than by G₀W₀ in our tests."], "values": {"filled_shells": {"C 2p": {"electrons_per_atom": 2.7, "centre_eV": -5.15, "lower_mark_eV": -9.5, "upper_mark_eV": -1.5}, "H 1s": {"electrons_per_atom": 0.6, "centre_eV": -6.35, "lower_mark_eV": -9.9, "upper_mark_eV": -3.4}, "O 2p": {"electrons_per_atom": 5.0, "centre_eV": -4.42, "lower_mark_eV": -7.9, "upper_mark_eV": -2.1}, "N 2p": {"electrons_per_atom": 3.2, "centre_eV": -5.6, "lower_mark_eV": -9.9, "upper_mark_eV": -1.4}, "Cl 3p": {"electrons_per_atom": 5.7, "centre_eV": -1.73, "lower_mark_eV": -2.7, "upper_mark_eV": -1.6}}, "shares_within_0.3_eV_of_the_valence_band_top_percent": {"C 2p": 70, "N 2p": 25, "H 1s": 4, "the rest": 1}, "shares_within_0.3_eV_of_the_conduction_band_bottom_percent": {"C 2p": 63, "N 2p": 32, "H 1s": 1, "the rest": 3}, "shares_of_the_highest_filled_state_percent": {"C 2p": 65, "N 2p": 32, "H 1s": 3, "the rest": 1}, "shares_of_the_lowest_empty_state_percent": {"C 2p": 68, "N 2p": 27, "H 1s": 1, "the rest": 4}}, "structure": {"cell": {"a": 6.602, "b": 9.344, "c": 12.147, "alpha": 93.27, "beta": 96.48, "gamma": 93.54}, "sites": [["C", "2i", 0.1087, 0.104, 0.184], ["C", "2i", 0.1215, 0.9812, 0.2435], ["C", "2i", 0.141, 0.2388, 0.2395], ["C", "2i", 0.1705, 0.9941, 0.3585], ["C", "2i", 0.1885, 0.2517, 0.3549], ["C", "2i", 0.2059, 0.1283, 0.4157], ["C", "2i", 0.2224, 0.388, 0.4186], ["C", "2i", 0.2419, 0.2808, 0.6036], ["C", "2i", 0.2481, 0.4063, 0.5333], ["C", "2i", 0.2682, 0.557, 0.5555], ["C", "2i", 0.2811, 0.1413, 0.5382], ["C", "2i", 0.3028, 0.6425, 0.6597], ["C", "2i", 0.3132, 0.5822, 0.7631], ["C", "2i", 0.331, 0.7927, 0.6592], ["C", "2i", 0.3587, 0.6699, 0.8586], ["C", "2i", 0.3724, 0.8756, 0.7567], ["H", "2i", 0.0563, 0.3477, 0.9304], ["H", "2i", 0.0739, 0.0956, 0.0943], ["H", "2i", 0.0966, 0.8752, 0.201], ["H", "2i", 0.0926, 0.2705, 0.635], ["H", "2i", 0.1301, 0.3344, 0.1931], ["H", "2i", 0.1838, 0.8973, 0.4037], ["H", "2i", 0.2229, 0.4152, 0.0208], ["H", "2i", 0.2254, 0.5484, 0.2985], ["H", "2i", 0.2151, 0.0501, 0.5776], ["H", "2i", 0.2894, 0.4682, 0.7714], ["H", "2i", 0.3226, 0.8424, 0.581], ["H", "2i", 0.3569, 0.296, 0.6762], ["H", "2i", 0.3524, 0.1986, 0.9356], ["H", "2i", 0.372, 0.6299, 0.9409], ["H", "2i", 0.3972, 0.9912, 0.763], ["H", "2i", 0.4307, 0.8723, 0.9281], ["H", "2i", 0.4469, 0.1314, 0.5462], ["H", "2i", 0.4387, 0.8047, 0.1062], ["O", "2i", 0.1954, 0.3362, 0.9641], ["O", "2i", 0.4606, 0.1333, 0.9247], ["N", "2i", 0.2288, 0.5212, 0.3796], ["N", "2i", 0.2577, 0.6252, 0.46], ["N", "2i", 0.3878, 0.8126, 0.8538], ["Cl", "2i", 0.2479, 0.6114, 0.1367]], "relaxed_in": "r²SCAN+rVV10", "starting_structure": "a measured one from the Crystallography Open Database"}, "ground_state": {"method": "r²SCAN+rVV10", "program": "our DFT code", "energy_above_hull_meV_per_atom": 164, "magnetic_order": "none"}, "run_times": {"this_property": ["Our DFT code, r²SCAN+rVV10 single point with density of states (80 atoms, 36 k-points, 270-point k-mesh for the density of states): 2.3 min on 16 vCPUs (AMD EPYC)."]}}